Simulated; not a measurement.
{"formula": "GaN", "space_group": "P6_3mc", "property": "point defect", "of": {"defect": "Ga on N's site"}, "method": {"name": "r²SCAN supercell at one k-point, searched from several starting structures in PBEsol, relaxed in VASP, given its energies by single points in our DFT code, corrected for its size, and set against HSE06's band edges, with VASP's changes of energy in a larger supercell of 140 atoms", "program": "VASP 6.6.1 for the supercells' structures, with our DFT code for their energies, our DFT code for the band edges and the permittivity, our DFT code for the search for higher spins, and pydefect 0.10.1 for the correction", "known_error": "This sort of defect wasn't checked systematically, but donors' levels deeper than 0.1 eV were 0.4 eV from measured ones on average, and anion vacancies' 0.6 eV; formation energies were 0.5 eV off for Schottky and Frenkel pairs, nearly all in halides, and a like calculation of neutral oxygen vacancies was 0.8 eV off; those tests had no larger supercell. All those tests but the oxygen vacancies' had VASP's energies for the supercells, and not our DFT code's. For those energies the cells weren't relaxed again in our DFT code, which would usually change the energies only slightly. A capture's relaxation and emission peak are more sensitive to that."}, "notes": ["Charges from +4 to −2 were calculated, in a supercell of 72 atoms whose images lie 9.5 Å apart. There, at one mean-value k-point, away from Γ, VASP relaxed 32 defect structures with PBEsol, and then, with r²SCAN, the best at each charge that the defect held. A relaxation stops, often at its first step in the second functional, once it is predicted to gain under 4 meV more in the first or 8 meV in the second, and that gain is counted. One that runs out of steps may have up to 50 meV left. The size correction (after Kumagai and Oba) uses a static permittivity of 9.6 to 10.6 by axis.", "N₂ is taken as no richer than at 1000 K and 1 bar, and all else is at 0 K.", "The remaining notes are on the crystal's structure and ground state.", "The gap in r²SCAN is typically 20 to 30% too narrow, by our tests."], "values": {"host_band_gap_eV": 3.2, "stable_charges": null, "transition_levels": [{"charges": "+4/+2", "above_valence_band_eV": null, "below_conduction_band_eV": null}, {"charges": "+2/+1", "above_valence_band_eV": 1.41, "below_conduction_band_eV": 1.79}, {"charges": "+1/0", "above_valence_band_eV": 1.89, "below_conduction_band_eV": 1.31}, {"charges": "0/-1", "above_valence_band_eV": 2.63, "below_conduction_band_eV": 0.56}], "formation_energy_with_fermi_level_at_valence_band_top_eV": {"+4": 0.73, "+3": 1.71, "+2": 2.62, "+1": 4.02, "0": 5.91, "-1": 8.54, "-2": 12.32}, "formation_energy_with_fermi_level_in_mid_gap_eV": 5.62, "growth_for_these_energies": {"favours_the_defect": "most", "chemical_potentials_from_elements_at_0_K_eV": {"Ga": 0.0, "N": -1.31}, "in_equilibrium_with": ["elemental Ga"]}, "opposite_growth": {"chemical_potentials_from_elements_at_0_K_eV": {"Ga": -0.28, "N": -1.03}, "in_equilibrium_with": ["N₂ gas at 1000 K and 1 bar"], "adds_to_formation_energy_eV": 0.55}, "unpaired_electrons": {"+4": 0, "+2": 2, "+1": 1, "0": null, "-1": 1}, "capture_of_a_carrier": {"charge_before": 2, "captures": "electron", "zero_phonon_line_eV": 1.79, "relaxation_energy_eV": null, "mean_phonon_energy_meV": null, "huang_rhys_factor": null, "classical_barrier_to_nonradiative_capture_eV": null, "emission_peak_if_radiative_eV": null, "emission_width_at_300_K_eV": null}}, "structure": {"cell": {"a": 3.183, "c": 5.183}, "sites": [["Ga", "2b", "1/3", "2/3", 0], ["N", "2b", "1/3", "2/3", 0.3768]], "relaxed_in": "r²SCAN", "starting_structure": "a calculated one from the Materials Project"}, "ground_state": {"method": "r²SCAN", "program": "our DFT code", "energy_above_hull_meV_per_atom": 0, "magnetic_order": "none"}, "notes_on_the_results": {"notes": ["Aligned by the mean electrostatic potential, HSE06's valence-band top lies 0.56 eV below r²SCAN's, and its conduction-band bottom 0.30 eV above r²SCAN's, whose gap is 2.34 eV with the supercell's settings. Unless it is said below, a deep level stays put while those edges move, so its depth changes by that edge's shift.", "The formation energies and levels are from single points in our DFT code with r²SCAN, at the same k-point, on the structures that VASP relaxed: the perfect cell's and the defect's at charges of +4, +3, +2, +1, 0, −1 and −2. The elements' energies are our DFT code's too, as the chemical potentials are. The structures, the spins, the orbitals that decide which states count, the changes in the larger supercell and the relaxation that follows a capture are VASP's. So are r²SCAN's own gap and band edges above.", "With r²SCAN, VASP also relaxed the states that are stable or nearly so in a larger supercell, of 140 atoms whose images lie 12.2 Å apart, and corrected them likewise. That changed their energies by +0.10 eV at +4, +0.13 eV at +3, −0.01 eV at +2, −0.09 eV at +1, −0.13 eV at 0 and −0.21 eV at −1. The results include those changes, while the structures, the relaxation that follows a capture and any other state's energy are the first cell's. Counting from the valence-band top, the first cell alone gave (+4/+3) at 0.95 eV; (+3/+2) at 1.05 eV; (+2/+1) at 1.48 eV; (+1/0) at 1.93 eV; (0/−1) at 2.71 eV. Not all of that is settled.", "At a charge of −1, with one unpaired electron and 47% of the atoms' spin on two Ga, it has 4 Ga at 2.19 to 2.24 Å, where N had 4 Ga at 1.95 Å. At a charge of 0, with two unpaired electrons and 31% of the atoms' spin on one Ga, it has 4 Ga at 2.18 to 2.26 Å, where N had 4 Ga at 1.95 Å. At a charge of +1, with one unpaired electron and 39% of the atoms' spin on two Ga, it has 4 Ga at 2.23 to 2.36 Å, where N had 4 Ga at 1.95 Å. At a charge of +2, with two unpaired electrons and 34% of the atoms' spin on one Ga, it has 4 Ga at 2.32 to 2.45 Å, where N had 4 Ga at 1.95 Å. At a charge of +4, it has 4 N at 2.22 to 2.53 Å and 3 Ga at 2.42 to 2.51 Å, where N had 4 Ga at 1.95 Å, and lies 1.2 Å off the site, and one Ga atom has moved 1.1 Å away from the defect's site.", "Where a closed shell's last filled and first empty orbitals lay close in energy and were at least partly localised, our DFT code relaxed it in r²SCAN both without spin and as a triplet, in the first supercell. For the charge of +2, where they lay 0.80 eV apart, the triplet was then relaxed in VASP too, and there it lies 0.22 eV lower than the closed shell, and so takes its place. For the charge of 0, where they lay 0.61 eV apart, the triplet was then relaxed in VASP too, and there it lies 0.09 eV lower than the closed shell, and so takes its place. So the spin at 0 is unsure in r²SCAN. The spins' order may differ in the larger supercell, where they weren't compared. No state with opposed spins and no net moment was sought.", "At a charge of +2 the defect can capture an electron from the conduction-band bottom, which frees 1.79 eV. The energy that the atoms then give to phonons is too sensitive to the small forces that were left on the initial structure, so it isn't given, and nor is what follows from it. Any error in HSE06's gap passes into these energies.", "This method gives each carrier all of its band edge's move from r²SCAN to HSE06, or none of it, though a carrier may really take a part. Carriers that several atoms near the defect share, or that spread widely only in the larger supercell, are given none, which may leave the calculated state too low at a charge of +2. That leaves the list of stable charges and the level (+4/+2) unsettled.", "These numbers aren't settled, and are only for information. The charges that came out stable are +4, +2, +1, 0 and −1. Counted from the valence-band top, the runs put the level (+4/+2) at 0.94 eV.", "The size correction reaches 3.1 eV in the first supercell, so the energy at a charge of +4 and +3 is less sure. No charge more positive than +4 was calculated, though it may reach one, so a level may be missing, and the formation energy too high. Each charge's spin was chosen in PBEsol, unless a triplet was run as above, and at a k-point that splits degenerate levels, so a higher one may be the true one. Only the nearest neighbours are listed, so longer bonds may be left out. HSE06 often makes so wide a gap too narrow, by a few tenths of an eV or, in the widest, by over 2 eV, so levels may lie further from one edge or both than is given, and one just inside the true gap may be missed. The edges' error also passes into the formation energies of charged states, and of those with a shallow or localised carrier."]}, "run_times": {"this_property": ["Our DFT code, r²SCAN single point, 9 runs: from 5 s (4 atoms, 245 k-points) to 78 s (72 atoms, 1 k-point, spin-polarised, charged cell) on 4 vCPUs, summing to 5.2 min.", "Our DFT code, HSE06 single point (4 atoms, 245 k-points): 9 s on 16 vCPUs (AMD EPYC).", "Our DFT code, r²SCAN single point with band energies (4 atoms, 486 k-points, bands at 4 k-points): 3 s on 4 vCPUs (AMD EPYC).", "Our DFT code, r²SCAN DFPT Γ-point phonons, permittivity and Born charges with their ground state (4 atoms, 486 k-points, 486-point k-mesh for the density and further k-points of its own for the field's response): 17 s on 4 vCPUs (AMD EPYC).", "pydefect, finite-size charge corrections, 40 runs: 2 to 4 s each on 4 vCPUs, summing to 86 s.", "Our DFT code, r²SCAN relaxation of a supercell's atoms, to compare its spins, 4 runs (72 atoms, 1 k-point): from 89 s (2 steps) to 11 min (spin-polarised, 9 steps) on 4 vCPUs (Intel Xeon), summing to 22 min.", "Its runs, timed or not, include those on the perfect crystal, and any on an element, but not those behind its hull of competing phases."]}}